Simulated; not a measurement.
{"material": "amorphous SiO₂/largely crystalline HfO₂ with an oxide layer of 75% W and 25% Na", "family": "dipole layers between amorphous silica and largely crystalline hafnia", "design": {"dopant": "W", "codopant": "Na", "share": 25}, "added_cations_1e14_per_cm2": {"Na": 1.81, "W": 5.44}, "method": "Learned potentials made this structure. NEP89 quenched the two films, and PET-MAD relaxed them, and then, with every mass set to 25 u, melted the middle of the stack at 5000 K, held it at 3200 K for 4.5 ps, cooled it to 1400 K in 9 ps and then to 100 K, and relaxed it. r²SCAN at 500 eV (PAW, Γ point, dipole correction) then relaxed it for up to 12 steps, towards 0.12 eV/Å. Atoms tagged 0 stayed where the potentials put them, and those tagged 2 moved as one body. The undoped stacks' and crystalline oxides' values were calculated beforehand in the DFT code, with the same PAW files. A threshold shift is the vacuum step of a blank, which is the same stack with a layer of HfO₂, less this stack's.", "check_against_measurements": "This method missed its check: for six elements, differences between mean shifts were 0.32 V off, where 0.25 was allowed and predicting no change gives 0.44. That supports a large change's direction, and not its size. The other quantities are unchecked. No measured shift was compared for Na. No measured shift was compared for W.", "limits": "There is no silicon channel, gate metal or fixed charge, and the layer was put at the interface by hand. The potentials have no explicit long-range electrostatics. PET-MAD's energies favour large dipoles more than r²SCAN's do, so it probably exaggerates differences between layers. The slab's free faces can set its gap. The melt's height is fixed by an assumed volume for each oxide, which the added thickness mostly repeats.", "note": "This is one small glass. Its step scatters from glass to glass by 0.6 to 1.2 V, depending on the layer, so only the mean of many is a prediction. A state's shares are as the DFT code divides it among the atoms, and another division would give other shares.", "zero_of_the_shifts": "The blank only adds HfO₂ to HfO₂, which should shift nothing, yet its vacuum step lies 0.26 ± 0.05 V from that of the stack with no layer, for an unknown cause. So the zero of these shifts is unsure by about that much, and those from the blank were mostly more negative than the measured ones.", "threshold_shift_of_all_cells_V": {"mean": -0.614, "standard_error": 0.08, "cells": 126, "mean_from_the_stack_with_no_layer": -0.355}, "left_out_of_the_mean_because": "the gap was under 0.2 eV", "r2SCAN": {"vacuum_step_hafnia_less_silica_eV": -0.081, "slab_gap_eV": 0.04, "highest_filled_state_shares": {"O": 0.36, "Si": 0.01, "Hf": 0.06, "W": 0.57, "Na": 0.0}, "lowest_empty_state_shares": {"O": 0.36, "Si": 0.01, "Hf": 0.05, "W": 0.59, "Na": 0.0}, "threshold_shift_V": -1.741, "largest_force_left_eV_per_angstrom": 0.079, "dopants": {"Na": {"effective_coordination_number": 4.08, "oxygen_bond_angstrom": 2.414, "share_of_its_oxygens_on_Si": 0.38, "share_of_its_oxygens_on_Hf": 0.25}, "W": {"effective_coordination_number": 4.25, "oxygen_bond_angstrom": 1.83, "share_of_its_oxygens_on_Si": 0.15, "share_of_its_oxygens_on_Hf": 0.63}}, "Si_O_Si_bridges": 45, "oxygens_on_one_Si": 6, "O_O_bonds": 1}, "structure_from_the_learned_potentials": {"cell_angstrom": [10.5, 10.5, 30.0], "elements": "O O Si O O O O O O Si Si Si Si O O Si O Si O O O Si Si O O Si O O Si O O O O Si O Si Si O O Si O O O O O O O O Si O O O Si O O O O Si Si Si Si O Si Si O O O O O Si O O Hf O O Hf O Hf Hf O O O Hf Hf O O Hf O Hf O Hf O O O Hf O Hf O O O O O Hf O O O O O O O O O O O O O O O O Hf O O Hf Hf O O O Hf O O Hf Hf O O O Hf O O Hf Hf O Hf Hf Hf O O O W O O W O O Na W O O O Na O O O O O W O W O O W O", "tags": "110010010100100011101110111010101001111001101001011001010110000100111010212121212121211122222212111112212222111211112111111211222211222212212122111111111111111111111111111", "positions_angstrom": [[0.342, 1.144, 14.794], [4.24, 8.512, 9.828], [0.344, 5.976, 6.159], [9.718, 9.804, 5.348], [3.102, 3.232, 9.808], [4.152, 6.838, 7.846], [7.251, 0.693, 5.232], [9.191, 4.418, 11.335], [0.529, 8.757, 7.466], [6.815, 9.796, 11.319], [0.458, 9.596, 8.838], [3.5, 6.407, 6.419], [5.447, 5.66, 11.762], [6.832, 5.11, 6.709], [0.654, 3.058, 7.891], [5.507, 4.121, 6.578], [6.835, 10.191, 9.746], [9.375, 8.283, 10.934], [7.731, 5.28, 9.112], [6.113, 8.684, 7.852], [8.787, 10.408, 14.05], [4.729, 3.426, 9.606], [8.26, 5.559, 10.588], [4.323, 5.068, 5.962], [0.194, 8.153, 11.88], [1.326, 9.293, 11.633], [6.515, 3.39, 15.064], [5.189, 3.599, 8.086], [1.085, 2.052, 9.038], [5.562, 2.706, 5.706], [7.018, 5.999, 11.534], [8.28, 10.356, 7.435], [6.914, 0.709, 12.09], [6.818, 10.139, 8.118], [4.544, 0.043, 5.316], [10.066, 0.776, 13.418], [5.845, 3.581, 13.618], [5.459, 9.19, 11.941], [9.592, 9.23, 9.645], [5.759, 1.071, 5.869], [3.595, 9.379, 7.466], [4.387, 6.852, 11.87], [5.551, 2.207, 10.298], [9.48, 6.137, 7.089], [2.714, 1.909, 9.261], [8.721, 3.647, 7.439], [3.735, 7.748, 5.457], [1.566, 9.43, 10.029], [0.486, 8.895, 5.832], [0.375, 2.503, 10.427], [9.243, 6.785, 10.425], [1.92, 6.02, 6.637], [4.563, 8.34, 8.27], [8.211, 2.242, 10.413], [1.916, 9.595, 5.388], [4.974, 4.712, 10.561], [0.292, 7.362, 5.263], [4.173, 8.381, 11.417], [6.831, 2.075, 11.254], [8.717, 0.44, 5.964], [3.476, 9.358, 5.838], [0.119, 4.393, 5.68], [10.071, 3.192, 6.675], [9.51, 2.811, 11.19], [9.642, 1.796, 5.962], [0.574, 0.648, 8.462], [2.788, 8.821, 12.136], [0.524, 0.045, 12.336], [6.853, 3.225, 12.413], [8.234, 5.179, 7.576], [8.052, 8.822, 11.681], [5.866, 0.78, 7.465], [6.746, 5.92, 23.241], [4.462, 7.734, 19.302], [4.998, 7.033, 22.95], [10.362, 1.862, 19.304], [6.745, 4.547, 24.713], [5.078, 4.73, 20.644], [1.499, 3.256, 24.341], [9.847, 3.839, 15.59], [3.248, 4.547, 24.712], [1.531, 8.126, 18.957], [8.498, 8.506, 24.337], [3.483, 3.69, 18.038], [1.5, 9.761, 22.755], [1.147, 8.764, 15.538], [6.532, 1.751, 19.209], [8.38, 6.242, 18.76], [3.246, 5.92, 23.239], [3.247, 9.797, 24.713], [10.248, 0.673, 23.237], [10.247, 4.549, 24.714], [3.248, 2.106, 24.768], [6.748, 7.356, 24.766], [8.45, 9.981, 20.695], [1.499, 4.511, 22.758], [1.263, 10.247, 16.946], [2.796, 0.578, 13.296], [6.721, 5.861, 21.107], [7.129, 5.618, 16.397], [3.442, 3.52, 19.972], [8.496, 4.511, 22.758], [8.498, 3.256, 24.341], [5.184, 4.85, 18.408], [10.248, 2.108, 24.765], [3.247, 7.356, 24.764], [4.998, 1.785, 22.951], [10.248, 7.359, 24.765], [4.885, 2.084, 17.77], [3.166, 9.467, 17.428], [0.971, 2.903, 20.484], [8.496, 9.761, 22.753], [10.298, 0.472, 21.084], [9.51, 9.606, 16.807], [1.096, 0.172, 18.946], [3.236, 9.868, 20.788], [8.497, 7.036, 22.95], [2.444, 5.587, 18.76], [6.59, 0.431, 21.061], [4.732, 0.09, 17.013], [7.147, 8.432, 20.509], [6.133, 3.076, 20.481], [9.004, 4.952, 17.496], [6.747, 0.67, 23.241], [4.873, 0.781, 15.109], [3.299, 5.752, 21.197], [10.247, 9.799, 24.707], [1.499, 8.506, 24.337], [4.997, 9.758, 22.756], [1.499, 1.788, 22.95], [8.512, 6.777, 20.577], [1.246, 9.484, 20.576], [4.998, 4.509, 22.756], [6.748, 2.106, 24.767], [6.748, 9.797, 24.712], [4.998, 8.504, 24.34], [2.596, 1.18, 16.196], [8.497, 1.787, 22.95], [3.247, 0.67, 23.242], [1.564, 4.734, 20.658], [1.497, 7.036, 22.949], [5.179, 9.336, 20.58], [10.246, 5.921, 23.242], [4.998, 3.255, 24.339], [6.508, 9.517, 16.27], [9.197, 7.353, 14.626], [9.596, 2.176, 12.7], [6.09, 4.254, 16.749], [5.361, 5.104, 13.309], [4.476, 2.749, 13.391], [3.411, 1.645, 14.432], [9.828, 3.69, 18.646], [10.338, 5.805, 21.051], [9.459, 5.069, 13.544], [0.739, 2.776, 15.848], [4.323, 4.223, 16.136], [1.119, 6.077, 14.288], [9.814, 8.475, 20.519], [3.373, 5.739, 14.577], [0.188, 1.578, 17.2], [10.473, 6.248, 16.889], [2.04, 3.08, 14.531], [8.449, 1.033, 19.297], [3.219, 6.969, 16.61], [0.266, 7.173, 15.356], [7.908, 1.288, 16.384], [3.006, 7.297, 18.31], [5.577, 10.383, 18.861], [1.694, 3.662, 17.098], [8.139, 10.202, 15.824], [7.281, 3.36, 17.809]]}, "structure_after_r2SCAN": {"cell_angstrom": [10.5, 10.5, 30.0], "elements": "O O Si O O O O O O Si Si Si Si O O Si O Si O O O Si Si O O Si O O Si O O O O Si O Si Si O O Si O O O O O O O O Si O O O Si O O O O Si Si Si Si O Si Si O O O O O Si O O Hf O O Hf O Hf Hf O O O Hf Hf O O Hf O Hf O Hf O O O Hf O Hf O O O O O Hf O O O O O O O O O O O O O O O O Hf O O Hf Hf O O O Hf O O Hf Hf O O O Hf O O Hf Hf O Hf Hf Hf O O O W O O W O O Na W O O O Na O O O O O W O W O O W O", "tags": "110010010100100011101110111010101001111001101001011001010110000100111010212121212121211122222212111112212222111211112111111211222211222212212122111111111111111111111111111", "positions_angstrom": [[0.871, 1.247, 14.788], [4.295, 8.489, 9.828], [0.344, 5.976, 6.159], [9.718, 9.804, 5.348], [3.288, 3.067, 9.882], [4.152, 6.838, 7.846], [7.251, 0.693, 5.232], [9.467, 4.488, 11.261], [0.529, 8.757, 7.466], [6.867, 9.861, 11.322], [0.458, 9.596, 8.838], [3.5, 6.407, 6.419], [5.639, 5.658, 11.774], [6.832, 5.11, 6.709], [0.654, 3.058, 7.891], [5.507, 4.121, 6.578], [6.872, 10.208, 9.73], [9.409, 8.351, 10.955], [7.837, 5.295, 9.126], [6.113, 8.684, 7.852], [9.276, 10.526, 14.019], [4.893, 3.413, 9.648], [8.454, 5.591, 10.58], [4.323, 5.068, 5.962], [0.202, 8.324, 11.922], [1.441, 9.326, 11.601], [7.117, 3.488, 14.943], [5.189, 3.599, 8.086], [1.191, 2.04, 8.994], [5.562, 2.706, 5.706], [7.195, 6.016, 11.489], [8.28, 10.356, 7.435], [7.114, 0.766, 12.059], [6.818, 10.139, 8.118], [4.544, 0.043, 5.316], [10.539, 0.937, 13.452], [6.3, 3.613, 13.587], [5.477, 9.331, 11.915], [9.596, 9.3, 9.655], [5.759, 1.071, 5.869], [3.595, 9.379, 7.466], [4.633, 6.892, 11.888], [5.902, 2.29, 10.221], [9.48, 6.137, 7.089], [2.845, 1.912, 9.075], [8.721, 3.647, 7.439], [3.735, 7.748, 5.457], [1.607, 9.372, 9.97], [0.486, 8.895, 5.832], [0.663, 2.558, 10.421], [9.384, 6.859, 10.391], [1.92, 6.02, 6.637], [4.563, 8.34, 8.27], [8.568, 2.195, 10.433], [1.916, 9.595, 5.388], [5.074, 4.72, 10.583], [0.292, 7.362, 5.263], [4.277, 8.387, 11.429], [7.147, 2.135, 11.227], [8.717, 0.44, 5.964], [3.476, 9.358, 5.838], [0.119, 4.393, 5.68], [10.071, 3.192, 6.675], [9.812, 2.877, 11.218], [9.642, 1.796, 5.962], [0.574, 0.648, 8.462], [2.846, 8.716, 12.086], [0.883, 0.194, 12.274], [7.259, 3.35, 12.293], [8.234, 5.179, 7.576], [8.042, 8.806, 11.662], [5.866, 0.78, 7.465], [7.476, 6.07, 23.258], [5.223, 7.925, 19.316], [5.728, 7.183, 22.967], [11.08, 2.036, 19.314], [7.475, 4.696, 24.73], [5.799, 4.905, 20.586], [2.229, 3.406, 24.358], [10.452, 4.035, 15.613], [3.978, 4.697, 24.728], [2.247, 8.243, 19.072], [9.228, 8.656, 24.354], [4.142, 3.967, 18.026], [2.23, 9.911, 22.771], [1.803, 8.867, 15.588], [7.239, 1.975, 19.178], [9.106, 6.416, 18.767], [3.976, 6.07, 23.255], [3.977, 9.946, 24.73], [10.977, 0.823, 23.254], [10.977, 4.699, 24.73], [3.978, 2.256, 24.784], [7.478, 7.506, 24.782], [9.163, 10.159, 20.703], [2.229, 4.66, 22.774], [1.888, 10.359, 17.002], [3.345, 0.565, 13.075], [7.459, 6.017, 21.136], [7.904, 5.643, 16.333], [4.118, 3.727, 19.986], [9.226, 4.661, 22.775], [9.228, 3.406, 24.357], [5.907, 5.037, 18.452], [10.978, 2.258, 24.782], [3.976, 7.505, 24.78], [5.728, 1.934, 22.967], [10.978, 7.509, 24.782], [5.58, 2.329, 17.693], [3.823, 9.552, 17.534], [1.689, 3.058, 20.512], [9.226, 9.91, 22.77], [11.008, 0.636, 21.119], [10.176, 9.763, 16.847], [1.79, 0.303, 18.99], [3.956, 10.069, 20.847], [9.227, 7.185, 22.966], [3.142, 5.798, 18.774], [7.324, 0.592, 21.099], [5.277, 0.335, 17.004], [7.858, 8.611, 20.496], [6.803, 3.212, 20.519], [9.631, 5.054, 17.517], [7.477, 0.82, 23.257], [5.418, 0.667, 15.041], [4.029, 5.925, 21.22], [10.977, 9.949, 24.723], [2.228, 8.656, 24.354], [5.727, 9.908, 22.773], [2.229, 1.937, 22.967], [9.235, 6.947, 20.573], [1.964, 9.634, 20.593], [5.728, 4.658, 22.772], [7.478, 2.256, 24.783], [7.478, 9.947, 24.729], [5.728, 8.654, 24.356], [3.261, 1.131, 16.186], [9.227, 1.937, 22.966], [3.977, 0.82, 23.258], [2.296, 4.889, 20.646], [2.227, 7.186, 22.965], [5.905, 9.554, 20.558], [10.976, 6.071, 23.258], [5.728, 3.405, 24.356], [7.204, 9.832, 16.424], [9.747, 7.58, 14.677], [9.999, 2.331, 12.74], [6.752, 4.342, 16.698], [5.639, 5.087, 13.296], [5.064, 2.642, 13.303], [3.928, 1.55, 14.32], [10.532, 3.849, 18.676], [11.05, 5.969, 21.086], [9.919, 5.171, 13.64], [1.328, 2.935, 15.847], [4.993, 4.462, 16.151], [1.625, 6.245, 14.228], [10.522, 8.642, 20.555], [3.794, 5.708, 14.716], [0.912, 1.707, 17.252], [11.098, 6.404, 16.875], [2.669, 3.025, 14.501], [9.151, 1.208, 19.312], [3.973, 7.117, 16.64], [0.832, 7.335, 15.356], [8.736, 1.551, 16.318], [3.756, 7.527, 18.32], [6.192, 10.656, 18.885], [2.419, 3.764, 17.09], [8.816, 10.418, 15.87], [7.999, 3.516, 17.88]]}, "run_times": ["melt and quench of 2 cells with the learned potential PET-MAD, 64 runs (171 atoms): 2,325 to 6,696 s each on 4 vCPUs (AMD EPYC, Intel Xeon).", "r²SCAN relaxation, 127 runs (171 atoms): 141 to 1,203 s each on 16 vCPUs (AMD EPYC, Intel Xeon).", "HSE06 single point, 4 runs (171 atoms): 728 to 1,085 s each on 16 vCPUs (AMD EPYC, Intel Xeon)."]}